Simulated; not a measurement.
{"formula": "Cs3Nb2Cl9", "space_group": "P6_3/mmc", "property": "electric field gradients and quadrupole couplings", "method": {"name": "r²SCAN+rVV10", "program": "dft", "known_error": "In our tests on 74 crystals, none a known magnet or with a U, 83 quadrupole couplings lay typically 10% from the measured ones, but small ones can be far off, and in four salts with nearly degenerate d orbitals Fe's Mössbauer splittings were mostly 1.6 to 3 times too large."}, "notes": ["The gradients are for atoms at rest. Vzz is the tensor's principal value of largest size. A coupling is the size of eQVzz/h, for the isotope's tabulated quadrupole moment Q (Stone, IAEA, INDC(NDS)-0833, 2021). A site's number counts its element's sites in the structure's order.", "The gradients are those of the magnetic state, whose order, uneven filling of the orbitals or slight distortion can give a site a gradient or an asymmetry that the structure's symmetry forbids. Where it makes a site's atoms differ, the largest is given. An NQR line leaves out the hyperfine field of that order, which would split it.", "The remaining notes are on the crystal's structure and ground state.", "Without a U, the gap in r²SCAN+rVV10 of a compound with moments on an open d shell can be several times too narrow.", "r²SCAN+rVV10 can choose the wrong magnetic order, or give one to a crystal that really has none."], "caution": "Some of these results are doubtful; see the notes after them.", "structure": {"cell": {"a": 7.352, "c": 17.286}, "sites": [["Cs", "2b", 0, 0, 0.25], ["Cs", "4f", "1/3", "2/3", 0.0753], ["Nb", "4f", "1/3", "2/3", 0.6736], ["Cl", "6h", 0.4959, 0.9918, 0.25], ["Cl", "12k", 0.1747, 0.3494, 0.5943]], "relaxed_in": "r²SCAN+rVV10", "starting_structure": "a calculated one from the Materials Cloud three-dimensional crystals database, as copied in the data set Massive Atomic Diversity"}, "values": {"sites": {"Cs1": {"Vzz_1e21_V_per_m2": -5.25, "asymmetry": 0.01, "isotope": "133Cs", "quadrupole_coupling_size_MHz": 0.435, "highest_NQR_line_MHz": 0.093}, "Cs2": {"Vzz_1e21_V_per_m2": 0.61, "asymmetry": 0.03, "isotope": "133Cs", "quadrupole_coupling_size_MHz": 0.05, "highest_NQR_line_MHz": 0.011}, "Nb": {"Vzz_1e21_V_per_m2": -9.51, "asymmetry": 0.01, "isotope": "93Nb", "quadrupole_coupling_size_MHz": 73.6, "highest_NQR_line_MHz": 12.3}, "Cl1": {"Vzz_1e21_V_per_m2": -7.64, "asymmetry": 0.94, "Vzz_axis": "at right angles to c", "isotope": "35Cl", "quadrupole_coupling_size_MHz": 15.1, "highest_NQR_line_MHz": 8.6}, "Cl2": {"Vzz_1e21_V_per_m2": 7.65, "asymmetry": 0.15, "Vzz_axis": "towards a neighbouring Nb", "isotope": "35Cl", "quadrupole_coupling_size_MHz": 15.1, "highest_NQR_line_MHz": 7.59}}}, "ground_state": {"method": "r²SCAN+rVV10", "program": "dft", "energy_above_hull_meV_per_atom": 0, "magnetic_order": "antiferromagnetic"}, "notes_on_the_results": {"notes": ["By Löwdin's projections, Cl1's p orbital along the axis of Vzz holds 1.86 electrons, and the two across it 1.74 each on average; Cl2's p orbital along the axis of Vzz holds 1.71 electrons, and the two across it 1.84 each on average. These counts move charge from anions to cations, so they compare only between sites with like neighbours, and to about 0.03 electron. In our tests an imbalance of under 0.2 electron followed the gradient poorly.", "Where the asymmetry is near 1, Vzz's sign and axis say little."]}, "run_times": {"this_property": ["r²SCAN+rVV10 single point with electric field gradients (56 atoms, 54 k-points, spin-polarised): 1.8 min on 16 vCPUs (AMD EPYC).", "r²SCAN+rVV10 single point (56 atoms, 54 k-points, spin-polarised): 3.0 min on 16 vCPUs (AMD EPYC).", "Together these used 77 vCPU-minutes."]}}